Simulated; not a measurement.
{"formula": "Tl2Cu3Br8", "space_group": "C2/m", "property": "Bader charges", "method": {"name": "r²SCAN+U+rVV10 (U = 3 eV on Cu), with Bader's analysis of the density", "program": "our DFT code", "known_error": "In our tests on over 100 crystals, our DFT code's and VASP's mean charges of an element differed by 0.01 e in the median, and by about 0.3 e at most, in perchlorates, where our DFT code's match a calculation with all the electrons."}, "notes": ["Sites are numbered by element in the order of the structure's list, and are given only where an element's atoms differ by 0.05 e or more.", "A Bader charge is not an oxidation state: in a salt it's usually smaller, and in an alloy it also counts how the atoms share the space.", "Our own script averages the atoms' charges, and gives any maximum of the density on a bond between two like atoms of a non-metal or metalloid to those atoms.", "Electrons between the atoms, as in an electride, count as an atom's unless the density has a maximum there.", "The values leave out spin–orbit coupling."], "caution": "The crystal's structure or ground state is in some doubt; see the notes after the results.", "values": {"mean_charges_e": {"Tl": 0.9, "Cu": 0.6, "Br": -0.45}, "charges_of_unlike_sites_e": {"Cu1": 0.66, "Cu2": 0.57}, "mean_basin_volumes_Å3": {"Tl": 23.9, "Cu": 13.5, "Br": 32.6}}, "structure": {"cell": {"a": 13.786, "b": 8.187, "c": 6.423, "beta": 105.51}, "sites": [["Tl", "4i", 0.2475, 0, 0.5252], ["Cu", "2a", 0, 0, 0], ["Cu", "4h", 0, 0.3336, 0.5], ["Br", "4i", 0.1334, 0, 0.8185], ["Br", "4i", 0.3734, 0, 0.2365], ["Br", "8j", 0.1006, 0.2382, 0.2631]], "relaxed_in": "r²SCAN+U+rVV10 (U = 3 eV on Cu)", "starting_structure": "a calculated one from the Alexandria database"}, "ground_state": {"method": "r²SCAN+U+rVV10", "program": "our DFT code", "energy_above_hull_meV_per_atom": 92, "magnetic_order": "none"}, "notes_on_the_results": {"notes": ["The remaining notes are on the crystal's structure and ground state.", "The crystal's relaxation moved far from the starting structure.", "The crystal comes out as a metal with its U, which suits insulators: a U favours moments, and an order of charges or orbitals that would open a gap can be missed."]}, "run_times": {"this_property": ["Our DFT code, r²SCAN+U+rVV10 single point with Bader charges (13 atoms, 252 k-points): 48 s on 16 vCPUs (Intel Xeon)."]}}